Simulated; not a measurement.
{"formula": "SrCo2Si2", "space_group": "I4/mmm", "property": "electric field gradients and quadrupole couplings", "method": {"name": "r²SCAN", "program": "dft", "known_error": "In our tests on 74 crystals, 83 quadrupole couplings of various elements lay typically 10% from the measured ones, and within 25% four times in five, though small ones can be far off."}, "notes": ["The gradients are for atoms at rest. Vzz is the tensor's principal value of largest size. A coupling is the size of eQVzz/h, for the isotope's tabulated quadrupole moment Q (Stone, IAEA, INDC(NDS)-0833, 2021)."], "caution": "Some of these results are doubtful; see the notes after them.", "values": {"sites": {"Sr": {"Vzz_1e21_V_per_m2": -4.71, "asymmetry": 0.0, "isotope": "87Sr", "quadrupole_coupling_size_MHz": 34.7, "highest_NQR_line_MHz": 5.79}, "Co": {"Vzz_1e21_V_per_m2": -3.37, "asymmetry": 0.0, "Vzz_axis": "along c", "isotope": "59Co", "quadrupole_coupling_size_MHz": 34.2, "highest_NQR_line_MHz": 7.34}, "Si": {"Vzz_1e21_V_per_m2": 3.27, "asymmetry": 0.0}}}, "structure": {"cell": {"a": 3.905, "c": 10.836}, "sites": [["Sr", "2a", 0, 0, 0], ["Co", "4d", 0, 0.5, 0.25], ["Si", "4e", 0, 0, 0.3516]], "relaxed_in": "r²SCAN", "starting_structure": "a calculated one from the Materials Project"}, "ground_state": {"method": "r²SCAN", "program": "dft", "energy_above_hull_meV_per_atom": 0, "magnetic_order": "none"}, "notes_on_the_results": {"notes": ["By Löwdin's projections, Co's d orbitals hold 8.01 electrons, and dxy + dx²−y² − (dxz + dyz)/2 − dz² is −0.22, with z along the axis of Vzz. These counts move charge from anions to cations, so they compare only between sites with like neighbours, and to about 0.03 electron. A positive imbalance makes Vzz more positive, but uneven p orbitals, which aren't counted, often outweigh it.", "At Sr and Si, a coarser mesh of k-points may change the gradient by up to a quarter, or by 0.04 × 10²¹ V/m² where it is small."]}, "run_times": {"this_property": ["r²SCAN single point with electric field gradients (5 atoms, 5,400 k-points): 11 s on 16 vCPUs (AMD EPYC).", "r²SCAN single point with electric field gradients (5 atoms, 2,304 k-points): 10 s on 4 vCPUs (AMD EPYC).", "r²SCAN single point (5 atoms, 1,125 k-points): 8 s on 4 vCPUs (AMD EPYC).", "Together these used 4.1 vCPU-minutes."]}}